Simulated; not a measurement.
{"formula": "Sr3Mg2Sn4", "space_group": "C2/m", "property": "relaxed structure and formation energy", "method": {"name": "r²SCAN", "program": "dft", "known_error": "On alloys and other crystals with few anions or none in our tests, it missed measured formation enthalpies by 0.05 eV per atom and volumes by 1.5% on average. Its competing phases and elements may have used any of our builds. Put on one zero, their energies agreed within 0.13 meV per atom in nine of ten, but about one magnetic run in fifty ended in another state."}, "notes": ["A learned potential took the relaxation's first steps, and DFT finished it. No distortion of lower symmetry was looked for, except any that an order of spins or orbitals brings, so the crystal may be unstable against one.", "The values with spin–orbit coupling rest on a further run, with no atom moved. All the others leave it out.", "The hull is built from a list of measured and predicted phases of these elements, in the same method. Most of those were relaxed by a learned potential and then loosely by DFT, which in a few left the potential's cell as it was.", "The states at the Fermi level are averaged over about 0.1 eV.", "A label such as Sr1 counts that element's sites, in the structure's order.", "The formation energy is relative to fcc Sr (ferromagnetic in r²SCAN, unlike the real metal; the moments lower that metal by about 8 meV per Sr atom), hcp Mg and grey Sn.", "Our list of phases has no other structure of this formula, so none was compared.", "r²SCAN puts grey tin, the reference for Sn, about 0.1 eV per atom too far below white tin, the metal (against the real difference in Mehl et al., arXiv:2010.07168). So a metal's formation energy can be about 0.1 eV too high for each Sn atom, as our fit to measured intermetallics also finds, with a wide scatter. That changes its energy above the hull only where elemental Sn is a competing phase."], "values": {"formation_energy_eV_per_atom": -0.628, "energy_above_hull_meV_per_atom": 18, "cohesive_energy_eV_per_atom": 3.06, "band_gap_eV": 0.0, "states_at_fermi_level_per_eV_per_atom": 0.21, "unenhanced_sommerfeld_coefficient_mJ_per_K2_per_mol_of_atoms": 0.5, "density_g_per_cm3": 4.72, "volume_Å3_per_atom": 30.77, "magnetic_order": "none", "formation_energy_with_spin_orbit_eV_per_atom": -0.63, "band_gap_with_spin_orbit_eV": 0.0, "states_at_fermi_level_with_spin_orbit_per_eV_per_atom": 0.22, "dimensions_of_bonding": 3, "is_polar": false, "nearest_neighbours_Å": {"Mg–Sn": 2.88, "Sr–Sn": 3.33}, "neighbours": {"Sr1": "8 Sn (4 at 3.51, 2 at 3.67 and 2 at 3.94 Å) and 4 Sr at 4.22 Å", "Sr2": "7 Sn (1 at 3.33, 2 at 3.37 and 4 at 3.62 Å), 4 Mg (1 at 3.55, 2 at 3.60 and 1 at 3.83 Å) and 3 Sr (1 at 4.09 and 2 at 4.22 Å) [1 more Sn at 4.31 Å]", "Mg": "4 Sn (2 at 2.88, 1 at 2.92 and 1 at 3.05 Å), 2 Mg at 3.40 Å and 4 Sr (1 at 3.55, 2 at 3.60 and 1 at 3.83 Å)", "Sn1": "3 Mg (2 at 2.88 and 1 at 3.05 Å), 1 Sn at 3.07 Å and 5 Sr (2 at 3.37, 2 at 3.62 and 1 at 3.67 Å) [1 more Sr at 4.31 Å]", "Sn2": "1 Mg at 2.92 Å, 2 Sn at 3.02 Å and 6 Sr at 3.33 to 3.94 Å"}, "lowest_mixture_of_other_formulas": [{"formula": "SrMgSn", "space_group": "Pnma", "share_of_atoms": 0.667, "formation_energy_eV_per_atom": -0.667, "structure_is_from": "the Materials Project"}, {"formula": "SrSn2", "space_group": "P6_3mc", "share_of_atoms": 0.333, "formation_energy_eV_per_atom": -0.604, "structure_is_by_analogy": true}], "energy_above_that_mixture_meV_per_atom": 18}, "structure": {"cell": {"a": 12.773, "b": 4.773, "c": 9.424, "beta": 105.46}, "sites": [["Sr", "2a", 0, 0, 0], ["Sr", "4i", 0.3881, 0, 0.299], ["Mg", "4i", 0.3021, 0, 0.6274], ["Sn", "4i", 0.0799, 0, 0.404], ["Sn", "4i", 0.2915, 0, 0.9335]], "relaxed_in": "r²SCAN", "before_relaxation": {"source": "a calculated one from the Alexandria database", "space_group": "C2/m", "cell": {"a": 12.749, "b": 4.803, "c": 9.455, "beta": 105.32}, "sites": [["Sr", "2a", 0, 0, 0], ["Sr", "4i", 0.387, 0, 0.2983], ["Mg", "4i", 0.3, 0, 0.6248], ["Sn", "4i", 0.0785, 0, 0.3996], ["Sn", "4i", 0.2913, 0, 0.9316]]}}, "notes_on_the_results": {"notes": ["The relaxed crystal is itself among the listed phases, one from Alexandria.", "No moments survive from a start with parallel spins.", "Its electrons could fill whole bands, but these overlap the next by at least 0.85 eV."]}, "run_times": {"relaxation_and_ground_state": ["The learned potential PET-MAD, first guess at the structure, which DFT may not use (9 atoms): 14 s on 4 vCPUs (AMD EPYC).", "r²SCAN single point, 2 runs (9 atoms): 11 s (120 k-points, light settings) and 19 s (36 k-points, spin-polarised) on 4 vCPUs (AMD EPYC).", "r²SCAN single point, 2 runs (9 atoms): 8 s (120 k-points, spin-polarised, light settings) and 14 s (384 k-points) on 16 vCPUs (AMD EPYC).", "r²SCAN relaxation (9 atoms, 162 k-points, 5 steps): 16 s on 16 vCPUs (AMD EPYC).", "r²SCAN single point with band energies (9 atoms, 192 k-points, bands at 234 k-points): 13 s on 16 vCPUs (AMD EPYC).", "r²SCAN single point with density of states (9 atoms, 81 k-points, 648-point k-mesh for the density of states): 8 s on 16 vCPUs (AMD EPYC).", "r²SCAN+SOC single point with density of states (9 atoms, 81 k-points, 648-point k-mesh for the density of states): 33 s on 16 vCPUs (AMD EPYC).", "Together these used 27 vCPU-minutes."]}}